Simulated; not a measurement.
{"formula": "Sr2HgO2At2", "space_group": "C2/m", "property": "effective masses", "method": {"name": "r²SCAN+rVV10 without spin–orbit coupling or phonons, as the bare bands' conductivity masses, averaged over each edge's carriers at 300 K", "program": "The DFT code and BoltzTraP2 26.3.1", "known_error": "Without spin–orbit coupling, masses in compounds of Tl, Pb, Bi, Po or At can be far off, and in our tests on two lead chalcogenides were about four times the measured ones or more."}, "notes": ["A carrier's mass is the harmonic mean over directions.", "The distance to the next band is the least at one k-point, among the states within 0.1 eV of the edge.", "Spin–orbit coupling on its heavy atoms can change the masses markedly.", "Coordinates of k are in the reciprocal axes of the conventional cell.", "The remaining notes are on the crystal's structure and ground state.", "Nearly all the compounds of At from which the hull is built are copies of like elements' compounds, so a missing competing phase is likelier than usual.", "Spin–orbit coupling, left out unless a result names it, is strong in At. In our r²SCAN tests it raised four astatides' formation energies by 0.2 eV per At atom, lowered KAtF₄'s by as much, and narrowed the astatides' gaps by up to 0.9 eV.", "The gap in r²SCAN+rVV10 is typically 20 to 30% too narrow, by our tests.", "With spin–orbit coupling a gap in r²SCAN+rVV10 is usually too narrow, so it needn't be nearer the real one than the gap without."], "values": {"electron_mass_mₑ": 0.33, "electron_masses_by_direction_mₑ": {"at 12° from a": 0.28, "at 12° from the normal to the ab plane": 0.36, "along b": 0.39}, "electron_density_of_states_mass_mₑ": 0.33, "effective_density_of_conduction_states_at_300_K_per_cm3": 4.7e+18, "conduction_bottom_at": "Γ", "distance_to_the_next_conduction_band_eV": 1.78, "hole_mass_mₑ": 0.73, "hole_masses_by_direction_mₑ": {"along b": 0.34, "at 10° from a": 1.3, "at 10° from the normal to the ab plane": 2.3}, "hole_density_of_states_mass_mₑ": 1.3, "effective_density_of_valence_states_at_300_K_per_cm3": 3.5e+19, "valence_top_at": "zone-boundary point k = (1, 0, 0)", "distance_to_the_next_valence_band_eV": 0.13}, "structure": {"cell": {"a": 12.215, "b": 4.249, "c": 8.741, "beta": 123.48}, "sites": [["Sr", "4i", 0.2023, 0, 0.7942], ["Hg", "2a", 0, 0, 0], ["O", "4i", 0.1871, 0, 0.0644], ["At", "4i", 0.4221, 0, 0.6396]], "relaxed_in": "r²SCAN+rVV10", "starting_structure": "a guess, made by putting other elements into another crystal's structure, with its cell estimated from like compounds, by learned potentials and a fit to DFT's volumes"}, "ground_state": {"method": "r²SCAN+rVV10", "program": "dft", "energy_above_hull_meV_per_atom": 0, "magnetic_order": "none"}, "run_times": {"this_property": ["r²SCAN+rVV10 single point with band energies (7 atoms, 60 k-points, bands at 85 k-points): 29 s on 4 vCPUs (Intel Xeon).", "r²SCAN+rVV10 single point with band energies, 4 runs (7 atoms, 60 k-points): from 17 s (bands at 270 k-points) to 23 s (bands at 320 k-points) on 16 vCPUs (Intel Xeon), summing to 80 s.", "BoltzTraP2, band interpolation and Boltzmann transport (7 atoms, 3 bands, 574 irreducible k-points): 6 s on 4 vCPUs (AMD EPYC).", "Together these used 24 vCPU-minutes."]}}